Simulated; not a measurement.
{"formula": "BaGa4O7", "space_group": "Pmn2_1", "property": "band gap", "method": {"name": "HSE06, without phonons or spin–orbit coupling, but for the values that name the coupling", "program": "dft"}, "values": {"band_gap_eV": 4.58, "gap_type": "direct", "valence_top_at": "Γ", "conduction_bottom_at": "Γ", "least_direct_gap_eV": 4.58, "band_gap_with_spin_orbit_eV": 4.58}, "structure": {"cell": {"a": 13.109, "b": 5.237, "c": 4.985}, "sites": [["Ba", "2a", 0, 0.1772, 0], ["Ga", "4b", 0.1172, 0.6782, 0.4955], ["Ga", "4b", 0.249, 0.1871, 0.4841], ["O", "2a", 0, 0.8244, 0.3799], ["O", "4b", 0.1265, 0.7232, 0.8597], ["O", "4b", 0.1282, 0.3399, 0.4109], ["O", "4b", 0.2319, 0.8505, 0.3551]], "relaxed_in": "r²SCAN", "starting_structure": "a calculated one from the Alexandria database"}, "ground_state": {"method": "r²SCAN", "program": "dft", "energy_above_hull_meV_per_atom": 37, "band_gap_eV": 3.49, "magnetic_order": "none"}, "notes_on_the_results": {"notes": ["Spin–orbit coupling doesn't change the gap in r²SCAN on this structure, and so is taken not to change HSE06's.", "The remaining notes are on the crystal's structure and ground state.", "The crystal lies 37 meV per atom above another structure of this formula, one built by analogy with a form of BaFe₄O₇, in space group P6_3/m."], "on_the_method": {"known_error": "In our tests on crystals other than halides to which it gave 4 to 6 eV, HSE06 missed 14 measured band gaps by 0.4 eV on average, nearly always too narrow, and 28 edges of absorption by as much, either way."}}, "run_times": {"this_property": ["HSE06 single point with band energies (24 atoms, 18 k-points, bands at 6 k-points): 28 s on 16 vCPUs (AMD EPYC).", "r²SCAN+SOC single point with band energies (24 atoms, 32 k-points, with a search for the band edges over many further k-points): 75 s on 16 vCPUs (AMD EPYC).", "Together these used 27 vCPU-minutes.", "Of these, the runs added for a study of the band edges with spin–orbit coupling (methods run: r²SCAN+SOC) used 20 vCPU-minutes.", "A calculation may also rest on runs that weren't added for it."]}}